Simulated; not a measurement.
{"formula": "FeCr2S4", "space_group": "C2/m", "property": "Raman spectrum", "method": {"name": "harmonic modes at Γ, from force constants by displacements in r²SCAN", "program": "The DFT code, with our own scripts for the modes and their symmetries", "known_error": "In our tests on 11 magnets with a gap, ten of them with a U, half of 62 measured Raman lines were met within 1.2%, and nine in ten within 3.8%."}, "notes": ["Only a few kinds of bond are examined in naming a mode's motion, so it may also stretch others.", "Scattering by magnons is left out.", "The k-points can move a metal's low modes far: in our tests a denser mesh raised one by half in one metal, and made a large imaginary one real in another.", "The remaining notes are on the crystal's structure and ground state.", "A real form can lie above another if it is made at high pressure or temperature. DFT can also misrank two forms, as r²SCAN puts rutile above anatase, and hcp Co above bcc.", "r²SCAN's large moments can open a gap in a chalcogenide or pnictide of Fe, Co or Ni that is really a metal, as FeSe is, though a real gap may also be over twice as wide.", "r²SCAN can choose the wrong magnetic order, or give one to a crystal that really has none."], "caution": "Some of these results are doubtful; see the notes after them.", "values": {"lines_allowed_by_symmetry": 9, "strongest_line_cm-1": null, "strongest_line_percent_of_area": null, "strongest_line_efficiency_1e-9_per_cm_per_sr": null, "total_efficiency_1e-9_per_cm_per_sr": null, "lines": [{"frequency_cm-1": 166, "symmetry": "Bg", "kinetic_energy_and_motion": "Cr 66%, S 34%"}, {"frequency_cm-1": 168, "symmetry": "Ag", "kinetic_energy_and_motion": "Cr 57%, S 43%"}, {"frequency_cm-1": 214, "symmetry": "Ag", "kinetic_energy_and_motion": "S 55%, Cr 45%"}, {"frequency_cm-1": 232, "symmetry": "Bg", "kinetic_energy_and_motion": "S 96%"}, {"frequency_cm-1": 273, "symmetry": "Ag", "kinetic_energy_and_motion": "S 72%, Cr 28%"}, {"frequency_cm-1": 286, "symmetry": "Ag", "kinetic_energy_and_motion": "S 78%, Cr 22%; stretches Cr–S"}, {"frequency_cm-1": 318, "symmetry": "Bg", "kinetic_energy_and_motion": "S 70%, Cr 30%; stretches Cr–S"}, {"frequency_cm-1": 326, "symmetry": "Ag", "kinetic_energy_and_motion": "S 63%, Cr 37%; stretches Cr–S"}, {"frequency_cm-1": 361, "symmetry": "Ag", "kinetic_energy_and_motion": "S 88%"}], "optical_modes_by_where_symmetry_allows_them": {"Raman": "6Ag + 3Bg", "infrared": "3Au + 6Bu"}}, "structure": {"cell": {"a": 12.849, "b": 3.458, "c": 6.03, "beta": 118.29}, "sites": [["Fe", "2a", 0, 0, 0], ["Cr", "4i", 0.2609, 0, 0.2715], ["S", "4i", 0.1299, 0, 0.4519], ["S", "4i", 0.366, 0, 0.0291]], "relaxed_in": "r²SCAN", "starting_structure": "a calculated one from the Materials Project"}, "ground_state": {"method": "r²SCAN", "program": "dft", "energy_above_hull_meV_per_atom": 30, "magnetic_order": "ferrimagnetic", "kind_of_order_is_decided_in_this_method": false}, "notes_on_the_results": {"notes": ["The lines' areas aren't calculated. The DFT code gives a magnet's only in a GGA, and in PBEsol without a U this one has no gap, or almost none.", "Its harmonic spectrum, by frozen waves, isn't settled, since shifts of the atoms by about 0.003 Å changed the energy or the moments by more than harmonic forces allow. So its stability isn't known, and the same may have spoilt the numbers here.", "The remaining notes are on the crystal's structure and ground state.", "The crystal lies 30 meV per atom above another structure of this formula, a measured one (COD 9012149) in space group Fd-3m.", "The magnetic order is undecided, since the lowest states are too close to rank with confidence.", "The gap depends on the order: in r²SCAN and on the same k-points, another state, with opposed spins and no net moment, has a gap of 0.50 eV."]}, "run_times": {"this_property": ["r²SCAN finite-difference Γ-point phonons with their ground state (7 atoms, 784 k-points, spin-polarised): 8.2 min on 16 vCPUs (AMD EPYC).", "PBEsol single point (7 atoms, 80 k-points, spin-polarised): 12 s on 4 vCPUs (Intel Xeon).", "Together these used 2.2 vCPU-hours."]}}